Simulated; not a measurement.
{"material": "Cmcm CrB(010) on Pm-3m TmAu(110)", "family": "joints between two conductors", "design": {"substrate": "TmAu", "film": "CrB", "fit": 1}, "method": "One abrupt interface between two stoichiometric slabs in vacuum, at 0 K, with the film strained to the substrate. Indices are on the axes of each space group's standard setting. Each crystal was relaxed beforehand in r²SCAN+rVV10 in VASP. The learned potential PET-MAD ranked its faces and endings, and with D3 chose the arrangement, and but for magnetic metals and some other magnets set the film's thinning and inner displacements and each slab's far face, which DFT holds as they are. r²SCAN+rVV10 in our DFT code (PAW, 480 eV, dipole correction) relaxed up to 6 Å on each side of the interface, and the same atoms of each slab alone, for up to three pairs of endings. The values are those of the pair with the highest work of separation less the cost of its two cuts, which is the potential's less what the bare slabs gain in DFT.", "check_against_measurements": {"summary": "The works were compared with published values for 30 pairs. The 6 pairs of solid elements, whose values rest on estimated surface energies, were 0.27 J/m² off (root mean square), but the 24 of a metal on a carbide, nitride or boride, mostly measured as liquid drops and then raised by 28% (the median by which the solid metals' calculated surface energies exceed their liquids' measured surface tensions), were 1.3 J/m² too high on average, and their differences hardly beat predicting none (1.15 against 1.26 J/m²). The work functions of 41 faces, nearly all of elements, were 0.31 eV off, and 0.11 eV too low on average. Works between other compounds, and the distance, are unchecked. About a fifth of the library was added after this comparison: most of its magnets, ordered alloys and semimetals, every crystal of over 24 atoms, and those with Pr, Nd or a noble gas.", "properties": {"work of separation": {"bar": "missed, with an error in a change of 1.18 J/m², against a bar of 0.45 and 1.44 for predicting no change", "least_change_taken_as_resolved": "1.45 J/m²"}, "contact potential": {"bar": "missed, with an error in a change of 0.41 eV, against a bar of 0.30 and 0.82 for predicting no change", "least_change_taken_as_resolved": "0.45 eV"}}}, "known_limit": "Where our DFT code holds a lanthanide's 4f shell in the core, it uses pslibrary's PAW files with an added f projector. That projector was set by agreement with VASP, so a repeat in VASP isn't wholly independent.", "warnings": ["The 4f electrons of Tm are held in the core, as for a trivalent atom, by pslibrary's PAW files with an added f projector that was set by agreement with VASP.", "Nothing tests how far the two crystals would react in time, or whether this interface could be grown. Other faces, endings or oxygen contents can give very different values."], "substrate": {"formula": "TmAu", "space_group": "Pm-3m", "lattice_lengths_A": [3.51, 3.51, 3.51], "face": "(110)", "cells_in_the_ending": 1, "outer_planes_before_relaxing": "TmAu, TmAu at 2.5 Å", "on_the_relaxed_bare_face": "each element's outermost atom lies at a depth of 0.0 Å for Tm and 0.2 Å for Au", "bare_work_function_eV": 3.62}, "film": {"formula": "CrB", "space_group": "Cmcm", "lattice_lengths_A": [2.905, 7.79, 2.899], "face": "(010)", "cells_in_the_ending": 1, "outer_planes_before_relaxing": "Cr, B at 0.6 Å, B at 1.6 Å, Cr at 2.3 Å", "on_the_relaxed_bare_face": "each element's outermost atom lies at a depth of 0.0 Å for Cr and 0.3 Å for B", "note": "The lattice lengths are the unstrained crystal's, and the bare levels the strained film's.", "bare_work_function_eV": 4.18}, "fit": "6 cells of CrB(010) on 3 of TmAu(110), with [100] along [1-11], in 52.3 Å² and 102 atoms; the film is strained by +4.6% and −1.1% in the plane and −0.8% along its normal", "values": {"work_of_separation_J_per_m2": 3.54, "shortest_distance_across_A": 2.51, "contact_potential_eV": 0.57}, "standard_errors": {}, "definitions": {"work_of_separation_J_per_m2": "The energy to part the interface into two relaxed slabs, with the film still strained.", "shortest_distance_across_A": "The shortest distance between an atom of the substrate and one of the film.", "contact_potential_eV": "The film's work function less the substrate's, on the bare faces that join."}, "search": ["the learned potential PET-MAD, with D3's dispersion, relaxed 32 placings of 2 pairs of endings, and has a work of separation of 3.65 J/m² for this one", "TmAu ends, before relaxing and in one cell of its face, in TmAu, TmAu at 2.5 Å", "CrB ends, before relaxing and in one cell of its face, in Cr, B at 0.6 Å, B at 1.6 Å, Cr at 2.3 Å", "the potential has no spin, and was given Y in place of Tm"], "other_endings": ["in the same DFT with CrB ending in B, Cr at 0.6 Å, Cr at 2.3 Å, B at 2.9 Å, which ranks 0.48 J/m² behind: contact potential +1.38 eV and work of separation 3.10 J/m², with a bare work function of 5.00 eV for CrB and B–Au nearest across (its joined cell's furthest atom, of B, moved 0.36 Å)"], "bonding": "shortest distance across 2.51 Å (B–Au, the film's atom first); contacts within 1.17 times their covalent radii and 0.7 Å of both atoms' shortest: B–Au 3.8 per nm² at 2.51–2.52 Å, B–Tm 5.7 per nm² at 2.64–2.71 Å, Cr–Au 21.1 per nm² at 2.69–3.20 Å, Cr–Tm 23.0 per nm² at 2.80–3.32 Å", "structure": {"cell_A": [[3.51, 4.963, 0.0], [-7.019, 4.963, 0.0], [0.0, 0.0, 35.84]], "symbols": "Tm Au Tm Au Tm Au Tm Au Tm Au Tm Au Tm Au Tm Au Tm Au Tm Au Tm Au Tm Au Tm Au Tm Au Tm Au Cr B B Cr Cr B B Cr Cr B B Cr Cr B B Cr Cr B B Cr Cr B B Cr Cr B B Cr Cr B B Cr Cr B B Cr Cr B B Cr Cr B B Cr Cr B B Cr Cr B B Cr Cr B B Cr Cr B B Cr Cr B B Cr Cr B B Cr Cr B B Cr", "substrate_atoms": 30, "positions_from_the_learned_potential_A": [[-3.51, 4.96, 6.8], [-1.76, 7.44, 7.11], [-3.51, 7.44, 9.49], [-1.76, 4.96, 9.3], [-3.51, 4.96, 12.04], [-1.75, 7.44, 12.04], [-3.46, 7.43, 14.71], [-1.79, 4.99, 14.5], [-3.91, 4.51, 17.1], [-2.32, 7.0, 17.38], [3.51, 4.96, 6.8], [1.75, 2.48, 7.11], [-0.0, 2.48, 9.49], [-5.26, 4.96, 9.3], [0.0, 0.0, 12.04], [1.75, 2.48, 12.04], [0.04, 2.55, 14.68], [-5.27, 4.96, 14.4], [0.11, 0.46, 17.13], [1.98, 2.92, 17.2], [-0.0, 4.96, 6.8], [-1.76, 2.48, 7.11], [-0.0, 7.44, 9.49], [1.75, 4.96, 9.3], [0.0, 4.96, 12.04], [-1.75, 2.48, 12.04], [0.08, 7.37, 14.62], [1.84, 4.9, 14.55], [-0.13, 5.02, 17.13], [-1.88, 2.53, 17.4], [0.77, 6.27, 29.04], [1.06, 4.2, 28.65], [-0.11, 5.03, 27.55], [0.19, 2.96, 26.94], [-0.11, 5.03, 25.32], [0.19, 2.96, 24.72], [-0.98, 3.79, 23.7], [1.06, 4.2, 23.11], [0.77, 6.27, 21.48], [1.05, 4.19, 20.87], [-0.11, 5.02, 19.81], [0.18, 2.95, 19.33], [-0.99, 3.79, 29.04], [-0.69, 1.72, 28.65], [-1.86, 2.55, 27.55], [1.94, 5.44, 26.94], [-1.86, 2.55, 25.32], [1.94, 5.44, 24.72], [0.77, 6.27, 23.7], [-0.69, 1.72, 23.11], [-0.98, 3.79, 21.48], [-0.69, 1.71, 20.86], [-1.86, 2.55, 19.84], [1.92, 5.43, 19.34], [-1.57, 7.92, 29.04], [-1.28, 5.85, 28.65], [-2.45, 6.68, 27.55], [-2.15, 4.62, 26.94], [-2.45, 6.68, 25.32], [-2.15, 4.61, 24.72], [-3.32, 5.44, 23.7], [-1.28, 5.85, 23.11], [-1.56, 7.93, 21.48], [-1.27, 5.86, 20.88], [-2.44, 6.67, 19.87], [-2.14, 4.63, 19.33], [-3.32, 5.44, 29.04], [-3.03, 3.37, 28.65], [-4.2, 4.2, 27.55], [-0.4, 7.1, 26.94], [-4.2, 4.2, 25.32], [-0.4, 7.1, 24.72], [-1.57, 7.92, 23.7], [-3.03, 3.37, 23.11], [-3.33, 5.44, 21.49], [-3.03, 3.38, 20.86], [-4.2, 4.22, 19.8], [-0.39, 7.11, 19.34], [3.11, 4.61, 29.04], [-3.62, 7.51, 28.65], [2.23, 3.37, 27.55], [-4.49, 6.27, 26.94], [2.23, 3.37, 25.32], [-4.49, 6.27, 24.72], [1.36, 2.13, 23.7], [-3.62, 7.51, 23.11], [3.12, 4.62, 21.49], [-3.62, 7.51, 20.89], [2.23, 3.38, 19.86], [-4.5, 6.29, 19.32], [1.35, 2.13, 29.04], [-5.37, 5.03, 28.65], [0.48, 0.89, 27.55], [-2.74, 8.75, 26.94], [0.48, 0.89, 25.32], [-2.74, 8.75, 24.72], [3.11, 4.61, 23.7], [-5.37, 5.03, 23.11], [1.35, 2.13, 21.48], [-5.37, 5.03, 20.86], [0.48, 0.88, 19.8], [-2.73, 8.74, 19.35]], "relaxed_positions_A": [[-3.51, 4.96, 6.8], [-1.76, 7.44, 7.11], [-3.51, 7.44, 9.49], [-1.76, 4.96, 9.3], [-3.51, 4.96, 12.04], [-1.75, 7.44, 12.04], [-3.49, 7.44, 14.63], [-1.83, 4.97, 14.47], [-3.91, 4.47, 16.96], [-2.3, 6.95, 17.18], [3.51, 4.96, 6.8], [1.75, 2.48, 7.11], [-0.0, 2.48, 9.49], [-5.26, 4.96, 9.3], [0.0, 0.0, 12.04], [1.75, 2.48, 12.04], [0.02, 2.58, 14.53], [-5.28, 4.96, 14.35], [0.14, 0.51, 16.96], [2.01, 2.99, 17.04], [-0.0, 4.96, 6.8], [-1.76, 2.48, 7.11], [-0.0, 7.44, 9.49], [1.75, 4.96, 9.3], [0.0, 4.96, 12.04], [-1.75, 2.48, 12.04], [0.04, 7.36, 14.52], [1.85, 4.94, 14.49], [-0.1, 5.01, 16.98], [-1.86, 2.53, 17.17], [0.77, 6.27, 28.88], [1.07, 4.2, 28.49], [-0.1, 5.03, 27.39], [0.19, 2.96, 26.78], [-0.1, 5.03, 25.16], [0.19, 2.96, 24.57], [-0.98, 3.79, 23.54], [1.07, 4.2, 22.94], [0.77, 6.26, 21.32], [1.06, 4.19, 20.69], [-0.1, 5.02, 19.63], [0.18, 2.94, 19.14], [-0.98, 3.78, 28.88], [-0.69, 1.72, 28.49], [-1.86, 2.54, 27.39], [1.95, 5.44, 26.78], [-1.86, 2.55, 25.16], [1.94, 5.44, 24.57], [0.78, 6.27, 23.54], [-0.69, 1.72, 22.93], [-0.98, 3.79, 21.32], [-0.68, 1.71, 20.68], [-1.85, 2.55, 19.68], [1.94, 5.43, 19.17], [-1.57, 7.92, 28.88], [-1.27, 5.85, 28.49], [-2.44, 6.68, 27.39], [-2.15, 4.61, 26.78], [-2.44, 6.68, 25.16], [-2.15, 4.61, 24.57], [-3.32, 5.44, 23.54], [-1.28, 5.85, 22.94], [-1.56, 7.93, 21.32], [-1.26, 5.86, 20.69], [-2.43, 6.67, 19.69], [-2.14, 4.63, 19.16], [-3.32, 5.44, 28.88], [-3.03, 3.37, 28.49], [-4.2, 4.2, 27.39], [-0.39, 7.1, 26.78], [-4.2, 4.2, 25.16], [-0.4, 7.09, 24.57], [-1.56, 7.92, 23.54], [-3.02, 3.37, 22.93], [-3.32, 5.44, 21.32], [-3.03, 3.38, 20.68], [-4.2, 4.22, 19.62], [-0.38, 7.11, 19.14], [3.11, 4.61, 28.88], [-3.61, 7.51, 28.49], [2.24, 3.37, 27.39], [-4.49, 6.27, 26.78], [2.24, 3.37, 25.16], [-4.49, 6.27, 24.57], [1.36, 2.13, 23.54], [-3.61, 7.51, 22.94], [3.12, 4.61, 21.33], [-3.61, 7.51, 20.69], [2.23, 3.38, 19.67], [-4.5, 6.28, 19.13], [1.36, 2.13, 28.88], [-5.37, 5.03, 28.49], [0.48, 0.89, 27.39], [-2.73, 8.75, 26.78], [0.48, 0.89, 25.16], [-2.73, 8.75, 24.57], [3.12, 4.61, 23.54], [-5.37, 5.03, 22.93], [1.36, 2.12, 21.32], [-5.37, 5.03, 20.67], [0.49, 0.88, 19.62], [-2.73, 8.74, 19.15]], "largest_force_eV_per_A": 0.046}, "run_times": ["structure search with the learned potential PET-MAD and D3 (102 atoms): 108 s on 16 vCPUs (AMD EPYC).", "r²SCAN+rVV10 relaxation of a slab in our DFT code, 5 runs (30 to 102 atoms): 92 to 662 s each on 16 vCPUs (Intel Xeon).", "r²SCAN+rVV10 single point of a slab in our DFT code, 5 runs (30 to 102 atoms): 82 to 362 s each on 16 vCPUs (AMD EPYC, Intel Xeon)."]}